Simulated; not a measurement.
{"formula": "Mg2P2Se6", "space_group": "R-3", "property": "point defect", "of": {"defect": "O on Se's site"}, "method": {"name": "HSE06 supercell at one k-point, with the atoms held where r²SCAN+rVV10 left them after a search in PBEsol, and corrected for its size", "program": "VASP 6.6.1, with our DFT code for the band gap and the permittivities, and pydefect 0.10.1 for the correction", "known_error": "This sort of defect wasn't checked systematically, but donors' levels deeper than 0.1 eV were 0.3 eV from measured ones on average, and anion vacancies' 0.5 eV."}, "notes": ["Charges from +2 to −2 were calculated, in a supercell of 50 atoms whose images lie 10.0 Å apart. There, at one mean-value k-point, away from Γ, VASP relaxed 13 defect structures with PBEsol, and then, with r²SCAN+rVV10, the best at each charge that the defect held. A relaxation stops, often at its first step in the second functional, once it is predicted to gain under 4 meV more in the first or 8 meV in the second, and that gain is counted. One that runs out of steps may have up to 50 meV left. The size correction (after Kumagai and Oba) uses a static permittivity of 5.0 to 10.5 by axis.", "An electron that might trap itself beside it wasn't sought. Only the nearest neighbours are listed, so longer bonds may be left out.", "The remaining notes are on the crystal's structure and ground state.", "The gap in r²SCAN+rVV10 is typically 20 to 30% too narrow, by our tests."], "caution": "Some of these results are doubtful; see the notes after them.", "structure": {"cell": {"a": 6.394, "c": 20.234}, "sites": [["Mg", "6c", 0, 0, 0.1678], ["P", "6c", 0, 0, 0.4451], ["Se", "18f", 0.0016, 0.3384, 0.2514]], "relaxed_in": "r²SCAN+rVV10", "starting_structure": "a measured one from the Crystallography Open Database"}, "values": {"host_band_gap_eV": 3.01, "stable_charges": null, "transition_levels": [{"charges": "0/-1", "above_valence_band_eV": null, "below_conduction_band_eV": null}, {"charges": "-1/-2", "above_valence_band_eV": null, "below_conduction_band_eV": null}]}, "ground_state": {"method": "r²SCAN+rVV10", "program": "our DFT code", "energy_above_hull_meV_per_atom": 0, "magnetic_order": "none"}, "notes_on_the_results": {"notes": ["VASP then ran HSE06 on three of the defect's structures and on the perfect cell, with the atoms held. Those are the states that were stable in r²SCAN or might become so, and the hybrid hasn't tested any other charge. The valence-band top is the perfect cell's highest level, moved by r²SCAN's step from its k-point to the true top, and the gap of 3.0 eV is HSE06's by our DFT code.", "The study in r²SCAN has these doubts. At a charge of −1, but for the move of the conduction-band bottom to HSE06's, electrons are bound hardly more deeply than in the perfect crystal, if at all, and may lie on the host. So that charge isn't counted. Whether a charge more negative than 0 is stable isn't known, since that turns on an energy that this method can't give. The hybrid ran only on its structures, so a level beside a charge of −1 isn't settled here either.", "As the Fermi level rises through the gap, the defect's charge seems to go from 0 to −1, then −2. (0/−1) isn't settled, and came out 2.69 eV above the valence-band top and 0.31 eV below the conduction-band bottom. (−1/−2) isn't settled, and came out 2.89 eV above the valence-band top and 0.11 eV below the conduction-band bottom. No positive state was found to be stable in the gap.", "Counting from the valence-band top, the study from r²SCAN+rVV10's energies, in the same gap, has (0/−1) at 2.55 eV; (−1/−2) at 2.78 eV. Not all of that study's levels are settled.", "At a charge of 0, it has 1 P at 1.58 Å, where Se had 1 P at 2.19 Å, and lies 0.8 Å off the site. At a charge of −1, with one unpaired electron and 88% of the atoms' spin on three Se and one P, it has 1 P at 1.58 Å, where Se had 1 P at 2.19 Å, and lies 0.9 Å off the site. At a charge of −2, it has 1 P at 1.69 Å and 1 Mg at 2.01 Å, where Se had 1 P at 2.19 Å, and lies 0.9 Å off the site, and one P atom has moved 0.8 Å towards the defect's site.", "That near the conduction-band bottom, and at so high a charge, (−1/−2) may not lie in the gap at all, given the error of the correction for the cell's size.", "HSE06 often makes so wide a gap too narrow, by a few tenths of an eV or, in the widest, by over 2 eV, so levels may lie further from one edge or both than is given, and one just inside the true gap may be missed."]}, "run_times": {"this_property": ["Our DFT code, r²SCAN single point, 2 runs (10 atoms): 6 s (50 k-points) and 24 s (196 k-points) on 4 vCPUs (Intel Xeon).", "Our DFT code, r²SCAN single point with band energies, 4 runs (10 atoms): from 7 s (50 k-points, bands at 45 k-points) to 22 s (50 k-points, bands at 65 k-points) on 4 vCPUs, summing to 48 s.", "Our DFT code, HSE06 single point with band energies (10 atoms, 50 k-points, bands at 4 k-points): 74 s on 16 vCPUs (AMD EPYC).", "Our DFT code, r²SCAN DFPT Γ-point phonons, permittivity and Born charges with their ground state (10 atoms, 81 k-points, further k-points of its own for the field's response): 52 s on 16 vCPUs (AMD EPYC).", "pydefect, finite-size charge corrections, 16 runs: 2 to 3 s each on 4 vCPUs, summing to 34 s.", "Its runs, timed or not, include those on the perfect crystal, and the semilocal search for the defect's structures."]}}